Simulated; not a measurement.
{"formula": "YFeGe3", "space_group": "I4mm", "property": "orbital make-up of the electronic states", "method": {"name": "r²SCAN, with Löwdin's projections of the states", "program": "our DFT code", "known_error": "In our tests on 61 crystals, our DFT code and VASP agreed within 0.05 eV on a centre and 1 point on a share nine times in ten, but another choice of orbitals often changes a share by 10 to 60% of itself, and typically moves a centre by 0.1 eV, or by 0.3 for an early metal's d and 0.7 for a metal's p."}, "notes": ["Our DFT code projects the states on free atoms' orbitals, made orthogonal by Löwdin's method, and our own script averages over energy, so counts and shares are approximate.", "A shell's centre is the mean energy of the middle 80% of its filled states, over all its element's atoms, and its marks are the means around their 10% and 90% points. Its count includes its share of the bonds, so a formally empty shell has one too.", "Energies are from the Fermi level, and states are counted down to −12 eV, or −17 for Y 4d, Ge 4s and Ge 4p. A shell may have gaps between its marks, so its centre is a mean and needn't be a level. Weight in a distant band can pull a mark far out, and the centre too.", "Densities of states are of both spins, and are converged to about 5%, except beside narrow peaks and in dips. Those at the Fermi level are averaged over about 0.1 eV, so beside a steep edge they take in its tail.", "The rest of the states lies in shells that aren't named, such as most elements' outer s, or in no orbital, as between the atoms. Most metals' empty p shells aren't projected on, so their neighbours' counts and shares take in part of that weight.", "The d shell of Y is wide enough to take in part of the neighbours' states, so its weight in the filled states and at the Fermi level can be too high.", "The remaining notes are on the crystal's structure and ground state.", "r²SCAN puts the magnetic metals Cr, Fe and Co too low in energy beside many of their compounds, so one that has been made can seem unstable, most of all where that element is among its competing phases."], "caution": "The crystal's structure or ground state is in some doubt; see the notes after the results.", "structure": {"cell": {"a": 4.244, "c": 9.851}, "sites": [["Y", "2a", 0, 0, 0], ["Fe", "2a", 0, 0, 0.331], ["Ge", "2a", 0, 0, 0.5568], ["Ge", "4b", 0, 0.5, 0.2399]], "relaxed_in": "r²SCAN", "starting_structure": "a calculated one from the Alexandria database"}, "values": {"filled_shells": {"Y 4d": {"electrons_per_atom": 2.1, "centre_eV": -3.01, "lower_mark_eV": -8.9, "upper_mark_eV": -0.6}, "Fe 3d": {"electrons_per_atom": 7.1, "centre_eV": -1.82, "lower_mark_eV": -3.8, "upper_mark_eV": -0.6}, "Ge 4s": {"electrons_per_atom": 1.4, "centre_eV": -8.66, "lower_mark_eV": -11.6, "upper_mark_eV": -3.8}, "Ge 4p": {"electrons_per_atom": 2.7, "centre_eV": -3.52, "lower_mark_eV": -8.2, "upper_mark_eV": -1.0}}, "states_at_the_fermi_level_per_eV_per_atom": 0.41, "mean_states_per_eV_per_atom_in_ranges_from_the_fermi_level": {"−1.5 to 0 eV": 0.74, "−0.3 to 0 eV": 0.42, "0 to 0.3 eV": 0.38, "0 to 1.5 eV": 0.37}, "shares_at_the_fermi_level_percent": {"Fe 3d": 51, "Ge 4p": 25, "Y 4d": 12, "Ge 4s": 6, "the rest": 5}, "states_at_the_fermi_level_per_eV_per_atom_of_its_element": {"Y 4d": 0.25, "Fe 3d": 1.04, "Ge 4s": 0.039, "Ge 4p": 0.17}}, "ground_state": {"method": "r²SCAN", "program": "our DFT code", "energy_above_hull_meV_per_atom": 97, "magnetic_order": "ferromagnetic", "kind_of_order_is_decided_in_this_method": false}, "notes_on_the_results": {"notes": ["Within 1.5 eV of the Fermi level the density of states, per eV and atom and averaged over about 0.1 eV, is highest (1.18) at −1.20 eV. It stays above half of that from −2.33 to −0.43 eV, which reaches beyond those 1.5 eV. Within 1.5 eV of the Fermi level it is lowest (0.31) at +0.60 eV.", "The remaining notes are on the crystal's structure and ground state.", "Another structure of this formula, one built by analogy with a form of YNiGe₃, in space group Cmmm, lies 35 meV per atom below the crystal.", "The magnetic order is undecided, since the lowest states are too close to rank with confidence. DFT often gives a metal weak moments that the real one lacks, so this one's may not be real."]}, "run_times": {"this_property": ["Our DFT code, r²SCAN single point with density of states (5 atoms, 9×9×9 k-mesh, 17×17×17 k-mesh for the density of states, spin-polarised): 40 s on 16 vCPUs (AMD EPYC)."]}}